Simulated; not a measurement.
{"formula": "AgMn7O12", "space_group": "Im-3", "property": "relaxed structure and formation energy", "method": {"name": "r²SCAN+U (U = 1.7 eV on Mn)", "program": "dft", "known_error": "On oxides and halides with a U in our tests, it missed measured formation enthalpies by 0.03 eV per atom and volumes by 1% on average. Its competing phases and elements may have used any of our builds. Put on one zero, their energies agreed within 0.13 meV per atom in nine of ten, but about one magnetic run in fifty ended in another state."}, "notes": ["A learned potential took the relaxation's first steps, and DFT finished it. No distortion of lower symmetry was looked for, except any that an order of spins or orbitals brings, so the crystal may be unstable against one.", "The hull is built from a list of measured and predicted phases of these elements, in the same method. Most of those were relaxed by a learned potential and then loosely by DFT, which in a few left the potential's cell as it was.", "The energies of the metals with a U, and of O₂, F₂ and Cl₂, each have a shift that is fitted to measured formation enthalpies.", "The states at the Fermi level are averaged over about 0.1 eV.", "A label such as Mn1 counts that element's sites, in the structure's order.", "The formation energy is relative to fcc Ag, Mn's fitted energy and O₂'s fitted energy.", "Our list of phases has no other structure of this formula, so none was compared.", "r²SCAN+U can choose the wrong magnetic order, or give one to a crystal that really has none."], "caution": "Some of these results are doubtful; see the notes after them.", "structure": {"cell": {"a": 7.348}, "sites": [["Ag", "2a", 0, 0, 0], ["Mn", "6b", 0, 0.5, 0.5], ["Mn", "8c", 0.25, 0.25, 0.25], ["O", "24g", 0, 0.1847, 0.3143]], "relaxed_in": "r²SCAN+U (U = 1.7 eV on Mn)", "before_relaxation": {"source": "a calculated one from the Alexandria database", "space_group": "Im-3", "cell": {"a": 7.475}, "sites": [["Ag", "2a", 0, 0, 0], ["Mn", "6b", 0, 0.5, 0.5], ["Mn", "8c", 0.25, 0.25, 0.25], ["O", "24g", 0, 0.1849, 0.315]]}}, "values": {"formation_energy_eV_per_atom": -1.811, "energy_above_hull_meV_per_atom": 33, "band_gap_eV": 0.0, "states_at_fermi_level_per_eV_per_atom": 0.19, "unenhanced_sommerfeld_coefficient_mJ_per_K2_per_mol_of_atoms": 0.46, "density_g_per_cm3": 5.73, "volume_Å3_per_atom": 9.92, "magnetic_order": "ferromagnetic", "kind_of_order_is_decided_in_this_method": false, "net_moment_μB_per_formula_unit": 26.0, "dimensions_of_bonding": 3, "is_polar": false, "nearest_neighbours_Å": {"Mn–O": 1.92, "Ag–O": 2.68}, "neighbours": {"Ag": "12 O at 2.68 Å [AgO₁₂ icosahedron]", "Mn1": "8 O (4 at 1.92 and 4 at 2.69 Å) [MnO₄ square]", "Mn2": "6 O at 1.96 Å [MnO₆ octahedron, angles 87 to 93°]", "O": "4 Mn (1 at 1.92, 2 at 1.96 and 1 at 2.69 Å) and 1 Ag at 2.68 Å"}, "shortest_distances_of_other_pairs_Å": {"Ag–Mn": 3.18, "Mn–Mn": 3.18}, "lowest_mixture_of_other_formulas": [{"formula": "Mn2O3", "space_group": "Pbca", "share_of_atoms": 0.5, "formation_energy_eV_per_atom": -2.018, "structure_is_from": "the Materials Project"}, {"formula": "AgMn4O8", "space_group": "I4/m", "share_of_atoms": 0.433, "formation_energy_eV_per_atom": -1.712, "structure_is_from": "OQMD"}, {"formula": "AgMnO2", "space_group": "C2/m", "share_of_atoms": 0.067, "formation_energy_eV_per_atom": -1.402, "structure_is_from": "the Materials Project"}], "energy_above_that_mixture_meV_per_atom": 33}, "notes_on_the_results": {"notes": ["Through its 12 O, Ag shares faces with 8 Mn, edges with 6 Mn, and corners with 12 Mn. Through its 8 O, Mn1 shares edges with 2 Ag and 12 Mn, and corners with 4 Ag. Through its 6 O, Mn2 shares faces with 2 Ag, edges with 6 Mn, and corners with 6 Mn (Mn–O–Mn 140°).", "The Mn ions lie on a symmetry axis and, by a rough count from the net moment, may have their d level partly filled, and no run started from a Jahn–Teller distortion that alternates from ion to ion. So r²SCAN+U could have missed a gap that needs such a distortion, or an order of the orbitals or charges.", "Occupations of the d shells' natural orbitals, out of 1 for each spin, with U = 1.7 eV on Mn: Mn1, majority 0.99 × 3, 0.98, 0.53 and minority 0.25, 0.10, 0.09, 0.05, 0.04; Mn2, majority 1.00, 0.99 × 2, 0.64 × 2 and minority 0.23 × 2, 0.09, 0.08 × 2.", "The electrons with a U may settle in several states, and this is the lowest that a search found in this cell.", "The crystal comes out as a metal with its U, which suits insulators: a U favours moments, and an order of charges or orbitals that would open a gap can be missed."]}, "run_times": {"relaxation_and_ground_state": ["The learned potential PET-OMat, first guess at the structure, which DFT may not use (20 atoms): 9 s on 4 vCPUs (AMD EPYC).", "r²SCAN+U single point, 18 runs (20 atoms, spin-polarised): from 9 s (3×3×3 k-mesh, light settings) to 73 s (4×4×4 k-mesh) on 4 vCPUs, summing to 7.8 min.", "r²SCAN+U single point, 10 runs (spin-polarised): from 8 s (20 atoms, 5×5×5 k-mesh, light settings) to 82 s (40 atoms, 250 k-points) on 16 vCPUs (AMD EPYC), summing to 4.7 min.", "r²SCAN+U search for the lowest filling of the orbitals, 2 runs (20 atoms, 3×3×3 k-mesh, spin-polarised, light settings): 10 s to 4.1 min each on 4 vCPUs.", "r²SCAN+U relaxation, 4 runs (spin-polarised): from 11 s (20 atoms, 6×6×6 k-mesh, 5 steps) to 3.8 min (40 atoms, 5×5×5 k-mesh, 7 steps) on 16 vCPUs, summing to 7.5 min.", "r²SCAN+U single point, 2 runs (40 atoms, 54 k-points, spin-polarised, light settings): 17 to 19 s each on 16 vCPUs (AMD EPYC).", "r²SCAN+U single point with band energies, 3 runs (20 atoms, 8×8×8 k-mesh, spin-polarised): from 14 s (bands at 24 k-points) to 20 s (bands at 90 k-points) on 16 vCPUs, summing to 49 s.", "Together these used 4.4 vCPU-hours."]}}